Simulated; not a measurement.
{"formula": "Ca3P4", "space_group": "Fdd2", "property": "Seebeck coefficient against doping and temperature", "of": {"carriers": "electrons"}, "method": {"name": "Boltzmann equation at a constant relaxation time, on HSE06's bands with spin–orbit coupling, as our own script fitted them to its levels and r²SCAN's", "program": "The DFT code and BoltzTraP2 26.3.1", "known_error": "In our only tests with gaps over 1 eV in r²SCAN, on three oxides and TiCoSb, whose gaps reach 2.2 eV, it fell short of all 14 measured coefficients, typically by a third. Our checks add no k-points between the lines that a note describes, so a value can occasionally be off by several times what they show, above all where many bands cross near an edge, as in a supercell."}, "notes": ["Each mass is that of one parabolic band with as many electrons and the same conductivity or Seebeck coefficient.", "The values without an axis are for grains of all orientations side by side.", "While one sign of carrier conducts, the coefficient depends on how the relaxation time changes with energy, and not on its length. The second set of values has scattering in proportion to the density of states, which in doped crystals missed measurements by more, nearly always falling short, and sometimes had the wrong sign.", "The highest power factor is sought among the dopings of 10¹⁷ to 10²¹ per cm³ that give the coefficient the carriers' own sign, and leave the Fermi level within 0.5 eV of the gap.", "Doping only moves the Fermi level in the static crystal's bands, which is crude at 10²¹ per cm³. Phonon drag and polarons are left out, and whether the crystal can be so doped or so heated isn't calculated."], "values": {"net_doping_per_cm3": [1e+18, 1e+19, 1e+20, 1e+21], "seebeck_coefficient_microvolt_per_K": {"300 K": [-550, -354, -174, -42], "600 K": [-642, -444, -250, -85], "900 K": [-690, -493, -296, -117]}, "seebeck_coefficient_with_scattering_by_density_of_states_microvolt_per_K": {"300 K": [-475, -282, -119, -8], "600 K": [-579, -382, -193, -40], "900 K": [-633, -436, -241, -70]}, "seebeck_coefficient_by_axis_microvolt_per_K": {"a": {"300 K": [null, null, -217, -21], "600 K": [-659, -460, -261, -56], "900 K": [-683, -487, -288, -88]}, "b": {"300 K": [-547, -351, -170, -47], "600 K": [-642, -444, -251, -89], "900 K": [-691, -494, -298, -117]}, "c": {"300 K": [-546, -349, -167, -44], "600 K": [-637, -439, -246, -90], "900 K": [-690, -493, -298, -124]}}, "conductivity_over_relaxation_time_1e18_per_ohm_m_s": {"300 K": [0.049, 0.49, 4.8, 35], "600 K": [0.043, 0.43, 4.2, 32], "900 K": [0.037, 0.37, 3.6, 29]}, "conductivity_over_relaxation_time_by_axis_1e18_per_ohm_m_s": {"a": {"300 K": [null, null, 1.5, 15], "600 K": [0.016, 0.16, 1.6, 12], "900 K": [0.014, 0.14, 1.4, 10]}, "b": {"300 K": [0.067, 0.67, 6.4, 47], "600 K": [0.057, 0.57, 5.5, 44], "900 K": [0.049, 0.49, 4.8, 39]}, "c": {"300 K": [0.067, 0.67, 6.4, 43], "600 K": [0.056, 0.56, 5.4, 40], "900 K": [0.047, 0.47, 4.6, 37]}}, "undoped_seebeck_coefficient_microvolt_per_K": {"900 K": -446}, "undoped_seebeck_coefficient_with_scattering_by_density_of_states_microvolt_per_K": {"900 K": -677}, "undoped_seebeck_coefficient_by_axis_microvolt_per_K": {"a": {"900 K": null}, "b": {"900 K": -679}, "c": {"900 K": -387}}, "undoped_conductivity_over_relaxation_time_1e18_per_ohm_m_s": {"900 K": 0.0018}, "undoped_conductivity_over_relaxation_time_by_axis_1e18_per_ohm_m_s": {"a": {"900 K": 0.00092}, "b": {"900 K": 0.0021}, "c": {"900 K": 0.0025}}, "undoped_carriers_of_each_sign_per_cm3": {"900 K": 3.7e+16}, "fermi_level_above_the_conduction_band_bottom_eV": {"300 K": [-0.09, -0.03, 0.04, 0.2], "600 K": [-0.25, -0.13, 0.0, 0.19], "900 K": [-0.44, -0.26, -0.07, 0.16]}, "conductivity_mass_in_electron_masses": {"300 K": [0.57, 0.57, 0.59, 0.81], "600 K": [0.66, 0.66, 0.67, 0.88], "900 K": [0.77, 0.77, 0.79, 0.97]}, "seebeck_mass_in_electron_masses": {"300 K": [1.6, 1.6, 1.6, 1.4], "600 K": [1.6, 1.6, 1.6, 1.5], "900 K": [1.5, 1.5, 1.5, 1.5]}, "highest_power_factor_over_relaxation_time_1e10_W_per_m_K2_s": {"300 K": 15, "600 K": 32, "900 K": 45}, "doping_at_that_power_factor_per_cm3": {"300 K": 2e+20, "600 K": 3e+20, "900 K": 5e+20}, "seebeck_coefficient_at_that_power_factor_microvolt_per_K": {"300 K": -142, "600 K": -163, "900 K": -172}, "gap_of_these_bands_eV": 1.47}, "structure": {"cell": {"a": 13.7, "b": 16.463, "c": 5.55}, "sites": [["Ca", "8a", 0, 0, 0], ["Ca", "16b", 0, 0.168, 0.481], ["P", "16b", 0.0833, 0.4991, -0.0003], ["P", "16b", 0.088, 0.3283, 0.4908]], "relaxed_in": "r²SCAN", "starting_structure": "a guess, made by putting other elements into another crystal's structure, and relaxing or resizing it with learned potentials"}, "ground_state": {"method": "r²SCAN", "program": "dft", "energy_above_hull_meV_per_atom": 25, "magnetic_order": "none"}, "notes_on_the_results": {"notes": ["The bands are r²SCAN's, corrected by a fit to HSE06's own levels at 44 k-points. Near the edges the fit misses a point that is left out of it by about 6 meV, on average.", "The bands have a gap of 1.47 eV, against a gap of 1.09 eV in r²SCAN with spin–orbit coupling.", "Within 0.3 eV of their bottom, the conduction bands have minima at the zone-boundary point k = (1, 0, 0) (one valley, shared by 2 bands), at Γ (one valley, 0.02 eV higher) and at Γ (one valley, 0.06 eV higher). Here k is in the reciprocal axes of the conventional cell. Valleys with a barrier of under 15 meV between them count as one. Where two bands cross, the interpolation can make the crossing look like a valley.", "The sums count the calculated bands' states within 1.2 eV of the band edges, with BoltzTraP2's limit on the Fermi function's argument (fd._FD_XMAX) set to 60. For the second set, our script finds the mean squared velocity at each energy in bins of 0.005 meV, on up to eight randomly shifted k-meshes.", "BoltzTraP2 interpolated the bands from 1,136 k-points that symmetry leaves distinct, and misses further points near the edges by about 1 meV. The crystal's lattice planes lie up to 8.2 Å apart, so each k-point near a band edge was put on a line of 16 across the zone, at right angles to those planes. As a check, the sums were repeated with lines of half as many, and with a Fourier series that is smoother from one line to the next, each time with other random shifts. That changes the given tables of Seebeck coefficients and conductivities by 4% or less, with a coefficient's size taken as at least 86 μV/K and at most 500. Any that it changes by over 5%, or doesn't give, is null, as is an axis's coefficient wherever its conductivity is. So is any mass or power factor that rests on one, or itself changes by over 10%, or whose best doping isn't settled.", "The undoped values hang on the gap, and the coefficient above all on the assumption that electrons and holes have the same relaxation time. At 900 K they hold only for a perfect crystal, since a real one's defects can outnumber so few carriers. At 300 and 600 K so few carriers cross the gap that they aren't given.", "The remaining notes are on the crystal's structure and ground state.", "At its size, the gap in r²SCAN is typically 20 to 40% too narrow, by our tests, and can be under half the real one."]}, "run_times": {"this_property": ["r²SCAN+SOC single point with band energies, 10 runs (14 atoms, 32 k-points): from 6 s (bands at 4 k-points) to 51 s (bands at 37 k-points) on 16 vCPUs, summing to 4.0 min.", "Gaussian-process model of a hybrid's correction to the bands, 3 runs: 2 to 4 s each on 4 vCPUs (AMD EPYC), summing to 9 s.", "HSE06+SOC single point with band energies, 2 runs (14 atoms, 12 k-points, light settings): 2.5 min (bands at 17 k-points) and 7.1 min (bands at 21 k-points) on 16 vCPUs.", "r²SCAN+SOC single point with band energies, 6 runs (14 atoms, 32 k-points): from 2.4 min (bands at 127 k-points) to 4.9 min (bands at 126 k-points) on 16 vCPUs (Intel Xeon), summing to 20 min.", "BoltzTraP2, band interpolation and Boltzmann transport, 3 runs (14 atoms, 20 bands): from 43 s to 61 s (both of those: 1,136 irreducible k-points) on 4 vCPUs (AMD EPYC), summing to 2.6 min.", "BoltzTraP2, band interpolation and search for valleys (14 atoms, 20 bands, 385 irreducible k-points): 16 s on 4 vCPUs (AMD EPYC).", "Together these used 9.2 vCPU-hours."]}}